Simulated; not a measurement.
{"formula": "Li2CO3", "space_group": "C2/c", "property": "elastic stiffness", "method": {"name": "r²SCAN, from the stresses under strains of about 1% with the atoms relaxed, at 0 K", "program": "dft", "known_error": "In our tests of r²SCAN on semiconductors and insulators without moments, the bulk modulus was typically 6% from the measured one (167 crystals), and the shear modulus 4%, mostly too high (57)."}, "notes": ["The constants are the independent ones, in Voigt's notation, with x along a and y in the plane of a and b.", "The first three moduli are a polycrystal's, as Hill's means of Reuss's and Voigt's bounds, and they give the sound speeds and the Debye temperature. The hydrostatic bulk modulus is a single crystal's, in the limit of zero pressure. The minimum conductivity is Cahill's estimate of what vibrations alone would carry in the same solid fully disordered, at high temperature, and isn't the crystal's.", "An elastically stable crystal can still have unstable vibrations.", "The remaining notes are on the crystal's structure and ground state.", "The gap in r²SCAN is typically 20 to 30% too narrow, by our tests."], "caution": "Some of these results are doubtful; see the notes after them.", "values": {"bulk_modulus_GPa": 60.0, "shear_modulus_GPa": 27.1, "young_modulus_GPa": 70.6, "poisson_ratio": 0.3, "elastically_stable": true, "elastic_constants_GPa": {"C11": 141, "C12": 61.0, "C13": 45.2, "C22": 160, "C23": 29.7, "C33": 54.3, "C44": 24.7, "C55": 20.2, "C66": 54.4, "C15": 24.3, "C25": 12.5, "C35": -3.7, "C46": 17.0}, "density_g_per_cm3": 2.12, "hydrostatic_bulk_modulus_GPa": 50.3, "bulk_modulus_bounds_GPa": [50.3, 69.7], "shear_modulus_bounds_GPa": [19.7, 34.5], "universal_anisotropy_index": 4.2, "bulk_over_shear_modulus": 2.21, "young_moduli_along_x_y_z_GPa": [63.9, 129, 30.6], "linear_compressibilities_along_x_y_z_per_TPa": [0.38, 2.98, 16.5], "longitudinal_sound_speed_km_per_s": 6.73, "transverse_sound_speed_km_per_s": 3.57, "mean_sound_speed_km_per_s": 3.99, "debye_temperature_K": 558, "minimum_lattice_thermal_conductivity_W_per_m_K": 1.7}, "measured": ["Measured: bulk modulus 31.5 GPa (powder, high-pressure neutron diffraction).", "Measured: density 2.111 g/cm³ (given as specific gravity).", "Measured: density 2.09 g/cm³ (zabuyelite, single crystal, 289 K, heavy liquid).", "Measured: density 2.11 g/cm³ (monoclinic, 298 K)."], "structure": {"cell": {"a": 8.313, "b": 4.971, "c": 6.127, "beta": 114.12}, "sites": [["Li", "8f", 0.1971, 0.0523, 0.3368], ["C", "4e", 0, 0.5659, 0.25], ["O", "4e", 0, 0.8219, 0.25], ["O", "8f", 0.1467, 0.4352, 0.3135]], "relaxed_in": "r²SCAN", "starting_structure": "a measured one from the Crystallography Open Database"}, "ground_state": {"method": "r²SCAN", "program": "dft", "energy_above_hull_meV_per_atom": 0, "magnetic_order": "none"}, "notes_on_the_results": {"notes": ["The crystal is so anisotropic that its polycrystal's moduli are only a rough guide.", "The remaining notes are on the crystal's structure and ground state.", "Learned potentials relaxed some other structures of this formula and put them higher, and DFT didn't calculate them, so one may still be lower."]}, "run_times": {"this_property": ["r²SCAN relaxation in a fixed cell for the elastic constants, 9 runs (12 atoms, 160 k-points): from 6 s to 13 s (both of those: 5 steps) on 16 vCPUs (AMD EPYC), summing to 82 s."]}}